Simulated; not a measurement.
{"formula": "C26H24N2NiO2S4", "space_group": "P-1", "property": "relaxed structure and formation energy", "method": {"name": "r²SCAN+rVV10", "program": "dft", "known_error": "On molecular and organic crystals with hydrogen in our tests, none with a Hubbard U, it put 14 formation energies 0.1 eV per atom below their measured enthalpies, and made volumes 5% too small, on average. Its competing phases and elements may have used any of our builds. Put on one zero, their energies agreed within 0.13 meV per atom in nine of ten, but about one magnetic run in fifty ended in another state."}, "notes": ["The hull is built from a list of measured and predicted phases of these elements, in the same method. Most of those were relaxed by a learned potential and then loosely by DFT, which in a few left the potential's cell as it was.", "In our tests the cohesive energies of 22 transition metals missed by 0.4 eV per atom on average, and a compound carries its elements' errors in proportion.", "The formation energy leaves out zero-point energy, which matters with so much hydrogen.", "The cohesive energy is relative to free atoms, and not to free molecules.", "An organic compound can lie far above the hull and still keep, since its bonds change only over high barriers.", "The groups are judged by their atoms' distances, and leave out bonds to metals.", "A label such as H1 counts that element's sites, in the structure's order.", "The formation energy is relative to N₂ molecules, H₂ molecules, ferromagnetic fcc Ni, graphite, O₂ molecules and orthorhombic S₈.", "Our list of phases has no other structure of this formula, so none was compared."], "caution": "Some of these results are doubtful; see the notes after them.", "values": {"formation_energy_eV_per_atom": -0.053, "energy_above_hull_meV_per_atom": 216, "cohesive_energy_eV_per_atom": 4.95, "band_gap_eV": 1.8, "gap_is_direct": false, "least_direct_gap_eV": 1.83, "density_g_per_cm3": 1.62, "volume_Å3_per_atom": 10.11, "magnetic_order": "none", "covalent_groups_of_non_metals_per_formula_unit": {"C13H12NOS2": 2}, "dimensions_of_bonding": 0, "is_polar": false, "nearest_neighbours_Å": {"H–C": 1.08, "N–C": 1.32, "C–C": 1.36, "C–O": 1.36, "C–S": 1.72, "Ni–S": 2.18}, "neighbours": {"N": "3 C (1 at 1.32, 1 at 1.47 and 1 at 1.48 Å)", "H1, H2, H3, H4, H5, H6, H7, H8, H9, H10, H11 and H12": "1 C at 1.08 to 1.09 Å", "Ni": "4 S (2 at 2.18 and 2 at 2.19 Å) [NiS₄ square, angles 80 to 100°]", "C1, C2, C3, C4, C11, C12 and C13": "1 H at 1.08 to 1.09 Å and 2 C at 1.36 to 1.42 Å (C–C–C 106 to 121°)", "C5": "1 H at 1.08 Å, 1 C at 1.36 Å and 1 O at 1.36 Å (C–C–O 111°)", "C6": "2 C at 1.36 and 1.47 Å and 1 O at 1.37 Å", "C7 and C9": "2 H at 1.09 Å (107 to 108° apart), 1 N at 1.47 to 1.48 Å and 1 C at 1.47 to 1.51 Å (N–C–C 114°)", "C8": "3 C (1 at 1.39, 1 at 1.40 and 1 at 1.51 Å)", "C10": "1 N at 1.32 Å and 2 S at 1.72 Å", "O": "2 C at 1.36 and 1.37 Å (107° apart)", "S1 and S2": "1 C at 1.72 Å and 1 Ni at 2.18 to 2.19 Å (C–S–Ni 86°)"}, "lowest_mixture_of_other_formulas": [{"formula": "C", "share_of_atoms": 0.39}, {"formula": "CH4", "space_group": "I-43m", "share_of_atoms": 0.254, "formation_energy_eV_per_atom": -0.258, "structure_is_from": "the Materials Project"}, {"formula": "(NH4)2S", "space_group": "Fm-3m", "share_of_atoms": 0.14, "formation_energy_eV_per_atom": -0.377, "structure_is_from": "OQMD"}, {"formula": "H2O", "space_group": "R-3", "share_of_atoms": 0.102, "formation_energy_eV_per_atom": -1.067, "structure_is_from": "the Materials Project"}, {"formula": "(NH4)2S5", "space_group": "P2_1/c", "share_of_atoms": 0.064, "formation_energy_eV_per_atom": -0.3, "structure_is_from": "the Materials Project"}, {"formula": "NiS2", "space_group": "Pa-3", "share_of_atoms": 0.051, "formation_energy_eV_per_atom": -0.46, "structure_is_from": "the Materials Project"}], "energy_above_that_mixture_meV_per_atom": 216}, "structure": {"cell": {"a": 6.106, "b": 6.628, "c": 15.101, "alpha": 79.1, "beta": 84.43, "gamma": 86.52}, "sites": [["N", "2i", 0.4552, 0.7724, 0.1432], ["H", "2i", 0.0259, 0.7266, 0.3415], ["H", "2i", 0.0748, 0.6508, 0.506], ["H", "2i", 0.1046, 0.5138, 0.8267], ["H", "2i", 0.1574, 0.7722, 0.6621], ["H", "2i", 0.1473, 0.8718, 0.1931], ["H", "2i", 0.2595, 0.167, 0.394], ["H", "2i", 0.259, 0.6279, 0.0694], ["H", "2i", 0.2549, 0.175, 0.5515], ["H", "2i", 0.305, 0.0972, 0.7151], ["H", "2i", 0.3554, 0.0498, 0.1813], ["H", "2i", 0.4342, 0.6984, 0.5594], ["H", "2i", 0.5057, 0.4898, 0.1004], ["Ni", "1a", 0, 0, 0], ["C", "2i", 0.0068, 0.7076, 0.6958], ["C", "2i", 0.0201, 0.4259, 0.2184], ["C", "2i", 0.183, 0.749, 0.3653], ["C", "2i", 0.2103, 0.7068, 0.4574], ["C", "2i", 0.1968, 0.2595, 0.3345], ["C", "2i", 0.2384, 0.464, 0.2024], ["C", "2i", 0.3192, 0.8877, 0.2039], ["C", "2i", 0.3563, 0.8211, 0.3026], ["C", "2i", 0.3668, 0.5834, 0.1243], ["C", "2i", 0.3658, 0.1506, 0.9046], ["C", "2i", 0.412, 0.7348, 0.4877], ["C", "2i", 0.413, 0.197, 0.5746], ["C", "2i", 0.4402, 0.1547, 0.6666], ["O", "2i", 0.3493, 0.3605, 0.2732], ["S", "2i", 0.2129, 0.2589, 0.9868], ["S", "2i", 0.2468, 0.9285, 0.8942]], "relaxed_in": "r²SCAN+rVV10", "before_relaxation": {"source": "a measured one from the Crystallography Open Database", "space_group": "P-1", "cell": {"a": 6.249, "b": 6.97, "c": 15.364, "alpha": 81, "beta": 82.99, "gamma": 89.46}, "sites": [["N", "2i", 0.4479, 0.7822, 0.1365], ["H", "2i", 0.0333, 0.7656, 0.3342], ["H", "2i", 0.0653, 0.6885, 0.4814], ["H", "2i", 0.0784, 0.5203, 0.8232], ["H", "2i", 0.1415, 0.7529, 0.6745], ["H", "2i", 0.1648, 0.8767, 0.1894], ["H", "2i", 0.233, 0.2024, 0.3781], ["H", "2i", 0.2571, 0.6355, 0.0725], ["H", "2i", 0.3274, 0.224, 0.5634], ["H", "2i", 0.3432, 0.1304, 0.7118], ["H", "2i", 0.3526, 0.0281, 0.1814], ["H", "2i", 0.382, 0.6974, 0.5253], ["H", "2i", 0.4708, 0.526, 0.0911], ["Ni", "1a", 0, 0, 0], ["C", "2i", 0.0115, 0.6979, 0.7029], ["C", "2i", 0.0266, 0.4342, 0.2127], ["C", "2i", 0.168, 0.7716, 0.3536], ["C", "2i", 0.1858, 0.7245, 0.4404], ["C", "2i", 0.2004, 0.2771, 0.3259], ["C", "2i", 0.2379, 0.4792, 0.1955], ["C", "2i", 0.3151, 0.8913, 0.1973], ["C", "2i", 0.341, 0.8276, 0.2937], ["C", "2i", 0.3553, 0.6015, 0.1166], ["C", "2i", 0.3711, 0.1463, 0.9077], ["C", "2i", 0.3709, 0.7305, 0.465], ["C", "2i", 0.459, 0.2223, 0.586], ["C", "2i", 0.468, 0.1691, 0.6738], ["O", "2i", 0.3512, 0.3882, 0.2594], ["S", "2i", 0.2157, 0.252, 0.988], ["S", "2i", 0.2492, 0.9335, 0.8954]]}}, "measured": ["Measured at an unlisted temperature: a = 6.249 Å, b = 6.970 Å, c = 15.364 Å, α = 81.00°, β = 82.99° and γ = 89.46° (Rajput et al., CrystEngComm, 2013; COD 7210097). The relaxed volume is 9.0% smaller. In the measured cell, the relaxed fractional coordinates put the farthest atom 0.65 Å from its measured place. One C atom's 3 nearest C in the measured crystal lie at a mean of 1.40 Å, and in the relaxed one the same atoms lie at a mean of 1.43 Å. Either the calculation or the measurement may be at fault, since published coordinates are often much less sure than the cell."], "notes_on_the_results": {"notes": ["DFT reaches this structure both by itself and after a learned potential has taken the relaxation's first steps. No distortion of lower symmetry was looked for, except any that an order of spins or orbitals brings, so the crystal may be unstable against one.", "The crystal's relaxation moved far from the starting structure.", "Its volume ends 9% smaller than in the measured structure from which it began. The calculation leaves out thermal and zero-point expansion.", "The strongest bonds, judged by their lengths, form separate NiC₂₆O₂N₂H₂₄S₄ groups, and the shortest contact between those is H–H at 2.28 Å. Between atoms other than H it is C–C at 3.12 Å.", "No moments survive from a start with parallel spins.", "The band gap is indirect, from the zone-boundary point k = (0, 0.5, 0.5) to a point near k = (0.27, −0.33, 0.34). The least direct gap lies at a point near k = (0.05, −0.36, 0.11). Here k is in the reciprocal axes of the conventional cell.", "In our tests on crystals of molecules, so narrow a gap in r²SCAN+rVV10 was typically 40 to 50% narrower than HSE06's."]}, "run_times": {"relaxation_and_ground_state": ["The learned potential PET-OMat, first guess at the structure, which DFT may not use (59 atoms): 44 s on 4 vCPUs (AMD EPYC).", "r²SCAN+rVV10 single point, 2 runs (59 atoms, 18 k-points, spin-polarised): 15 s each on 16 vCPUs (AMD EPYC).", "r²SCAN+rVV10 relaxation, 5 runs (59 atoms): from 6 s (18 k-points, 2 steps) to 46 s (18 k-points, 16 steps) on 16 vCPUs, summing to 1.8 min.", "r²SCAN+rVV10 single point with band energies, 3 runs (59 atoms, 18 k-points): from 11 s (bands at 52 k-points) to 27 s (bands at 83 k-points) on 16 vCPUs, summing to 56 s.", "Together these used 55 vCPU-minutes."]}}